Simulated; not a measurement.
{"material": "amorphous Si₀.₈Al₀.₂O₀.₇₆N₀.₇₆ on GaN", "family": "amorphous insulators on GaN and silicon carbide", "design": {"channel": "GaN", "host": "Si", "guest": "Al", "share": 0.2, "nitrogen": 0.5}, "what": "one periodic stack of amorphous Si₀.₈Al₀.₂O₀.₇₆N₀.₇₆ and GaN(0001), with two interfaces", "formula": "Al11Ga120H18N165O46Si44", "method": "Quenched from the melt with the learned potential PET-MAD, and partly relaxed in r²SCAN with the channel's inner planes held. The barriers use this stack's line-up, HSE06 edges for the channel, and dielectric-dependent PBE0 edges for the vibrating glass. The channel is two mirrored halves, whose backs are capped with hydrogen and face each other across a gap.", "check_against_measurements": {"summary": "Barriers for holes were compared with 18 photoemission values from three groups, mostly of simple oxides on GaN. A change of insulator within one group's values was 0.63 eV off, against 1.03 eV for predicting no change, but among the metal oxides alone it was hardly better than predicting no change. Barriers for electrons failed the same check (1.6 eV off, no better than no change), and oxynitrides, the interface's own dipole and the other properties are unchecked.", "properties": {"barrier for holes": {"bar": "missed, with an error in a change of 0.63 eV, where 0.5 was allowed and predicting no change gives 1.03", "least_change_taken_as_resolved": "0.65 eV"}}, "failed": {"barrier for electrons": "an error in a change of 1.63 eV, against a bar of 0.50 and 1.60 for predicting no change"}}, "known_limit": "Against 12 measured cases on GaN and SiC, ten of this method's conduction edges were within about 0.8 eV, as often high as low. MgO's was about 3 eV too low, and that of an oxide of Al and Ti 1.5 eV too high. So a change in the barrier for electrons between insulators was no better than predicting none.", "caveats": ["By our own rule, a cell is partly crystallised if its cations' strongest Bragg peak is over half a perfect crystal's. Glassy ones have 0.15 to 0.4 of it, and some lie between.", "The hybrid's gaps of these glasses can miss those of real films by about 2 eV either way. Silica's is 9.9 eV against a measured 8.9 (Afanas'ev and Stesmans, 2000), and MgO's barriers on GaN are 2.3 eV for holes and 0.1 for electrons, against a measured 1.2 and 2.8 (Supardan and colleagues, 2019)."], "against_photoemission": "This very pair wasn't compared. In the check's SiO₂ on GaN, the barrier for holes is within 0.1 eV of the median of 2 series of measurements (whose values span 1.2 eV). In the check's Si₃N₄ on GaN, the barrier for holes is 0.53 eV above one group's measured value. Nitrogen moves the valence edge, and this design may miss by another amount.", "quench_ps": 13.8, "partly_crystallised": false, "strongest_bragg_peak_of_the_cations": 0.311, "barriers_ev": {"electrons": 3.578, "holes": -0.619}, "r2scan_gap_at_one_k_point_ev": 0.101, "largest_force_left_ev_angstrom": 0.072, "structure_from_learned_potential": {"lattice_angstrom": [[9.567, 5.524, 0.0], [-9.567, 5.524, 0.0], [0.0, 0.0, 48.711]], "sites_fractional": [["Ga", 0.9965, 0.498, 0.5728], ["Ga", 0.1627, 0.8407, 0.5753], ["Ga", 0.9954, 0.9966, 0.575], ["Ga", 0.1687, 0.3382, 0.5769], ["Ga", 0.3315, 0.6676, 0.5689], ["Ga", 0.3339, 0.1739, 0.5796], ["Ga", 0.5032, 0.5061, 0.579], ["Ga", 0.6695, 0.8456, 0.5749], ["Ga", 0.4886, 0.0019, 0.5764], ["Ga", 0.6672, 0.3413, 0.5731], ["Ga", 0.8324, 0.6698, 0.5758], ["Ga", 0.8408, 0.1722, 0.5748], ["N", 0.1653, 0.6704, 0.5633], ["N", 0.3298, 0.0071, 0.5623], ["N", 0.1656, 0.1695, 0.5651], ["N", 0.3348, 0.502, 0.563], ["N", 0.498, 0.8379, 0.5636], ["N", 0.4978, 0.3392, 0.5628], ["N", 0.666, 0.6748, 0.564], ["N", 0.8329, 0.0048, 0.561], ["N", 0.6668, 0.1674, 0.5647], ["N", 0.834, 0.5052, 0.5611], ["N", 0.9962, 0.8324, 0.5609], ["N", 0.0057, 0.3362, 0.5613], ["Ga", 0.165, 0.6676, 0.5217], ["Ga", 0.3328, 0.0018, 0.5227], ["Ga", 0.1673, 0.1667, 0.5236], ["Ga", 0.3339, 0.4979, 0.5221], ["Ga", 0.5017, 0.8358, 0.5218], ["Ga", 0.4984, 0.3335, 0.523], ["Ga", 0.6666, 0.667, 0.5232], ["Ga", 0.834, 0.0005, 0.5217], ["Ga", 0.667, 0.1666, 0.523], ["Ga", 0.8329, 0.5011, 0.5216], ["Ga", 0.9991, 0.8329, 0.5219], ["Ga", 0.0012, 0.3329, 0.5217], ["N", 0.0, 0.5, 0.5095], ["N", 0.1667, 0.8333, 0.5095], ["N", 0.0, 0.0, 0.5095], ["N", 0.1667, 0.3333, 0.5095], ["N", 0.3333, 0.6667, 0.5095], ["N", 0.3333, 0.1667, 0.5095], ["N", 0.5, 0.5, 0.5095], ["N", 0.6667, 0.8333, 0.5095], ["N", 0.5, 0.0, 0.5095], ["N", 0.6667, 0.3333, 0.5095], ["N", 0.8333, 0.6667, 0.5095], ["N", 0.8333, 0.1667, 0.5095], ["Ga", 0.0, 0.5, 0.4694], ["Ga", 0.1667, 0.8333, 0.4694], ["Ga", 0.0, 0.0, 0.4694], ["Ga", 0.1667, 0.3333, 0.4694], ["Ga", 0.3333, 0.6667, 0.4694], ["Ga", 0.3333, 0.1667, 0.4694], ["Ga", 0.5, 0.5, 0.4694], ["Ga", 0.6667, 0.8333, 0.4694], ["Ga", 0.5, 0.0, 0.4694], ["Ga", 0.6667, 0.3333, 0.4694], ["Ga", 0.8333, 0.6667, 0.4694], ["Ga", 0.8333, 0.1667, 0.4694], ["N", 0.1667, 0.6667, 0.4562], ["N", 0.3333, 1.0, 0.4562], ["N", 0.1667, 0.1667, 0.4562], ["N", 0.3333, 0.5, 0.4562], ["N", 0.5, 0.8333, 0.4562], ["N", 0.5, 0.3333, 0.4562], ["N", 0.6667, 0.6667, 0.4562], ["N", 0.8333, 1.0, 0.4562], ["N", 0.6667, 0.1667, 0.4562], ["N", 0.8333, 0.5, 0.4562], ["N", 0.0, 0.8333, 0.4562], ["N", 1.0, 0.3333, 0.4562], ["Ga", 0.1667, 0.6667, 0.416], ["Ga", 0.3333, 1.0, 0.416], ["Ga", 0.1667, 0.1667, 0.416], ["Ga", 0.3333, 0.5, 0.416], ["Ga", 0.5, 0.8333, 0.416], ["Ga", 0.5, 0.3333, 0.416], ["Ga", 0.6667, 0.6667, 0.416], ["Ga", 0.8333, 1.0, 0.416], ["Ga", 0.6667, 0.1667, 0.416], ["Ga", 0.8333, 0.5, 0.416], ["Ga", 0.0, 0.8333, 0.416], ["Ga", 1.0, 0.3333, 0.416], ["N", 0.0, 0.5, 0.4029], ["N", 0.1667, 0.8333, 0.4029], ["N", 0.0, 0.0, 0.4029], ["N", 0.1667, 0.3333, 0.4029], ["N", 0.3333, 0.6667, 0.4029], ["N", 0.3333, 0.1667, 0.4029], ["N", 0.5, 0.5, 0.4029], ["N", 0.6667, 0.8333, 0.4029], ["N", 0.5, 0.0, 0.4029], ["N", 0.6667, 0.3333, 0.4029], ["N", 0.8333, 0.6667, 0.4029], ["N", 0.8333, 0.1667, 0.4029], ["Ga", 0.0, 0.5, 0.3627], ["Ga", 0.1667, 0.8333, 0.3627], ["Ga", 0.0, 0.0, 0.3627], ["Ga", 0.1667, 0.3333, 0.3627], ["Ga", 0.3333, 0.6667, 0.3627], ["Ga", 0.3333, 0.1667, 0.3627], ["Ga", 0.5, 0.5, 0.3627], ["Ga", 0.6667, 0.8333, 0.3627], ["Ga", 0.5, 0.0, 0.3627], ["Ga", 0.6667, 0.3333, 0.3627], ["Ga", 0.8333, 0.6667, 0.3627], ["Ga", 0.8333, 0.1667, 0.3627], ["N", 0.1667, 0.6667, 0.3496], ["N", 0.3333, 1.0, 0.3496], ["N", 0.1667, 0.1667, 0.3496], ["N", 0.3333, 0.5, 0.3496], ["N", 0.5, 0.8333, 0.3496], ["N", 0.5, 0.3333, 0.3496], ["N", 0.6667, 0.6667, 0.3496], ["N", 0.8333, 1.0, 0.3496], ["N", 0.6667, 0.1667, 0.3496], ["N", 0.8333, 0.5, 0.3496], ["N", 0.0, 0.8333, 0.3496], ["N", 1.0, 0.3333, 0.3496], ["H", 0.3333, 1.0, 0.3286], ["H", 0.1667, 0.1667, 0.3286], ["H", 0.3333, 0.5, 0.3286], ["H", 0.5, 0.8333, 0.3286], ["H", 0.6667, 0.6667, 0.3286], ["H", 0.6667, 0.1667, 0.3286], ["H", 0.8333, 0.5, 0.3286], ["H", 0.0, 0.8333, 0.3286], ["H", 1.0, 0.3333, 0.3286], ["Ga", 0.0041, 0.4987, 0.9996], ["Ga", 0.1687, 0.8315, 0.0015], ["Ga", 0.0016, 0.9969, 0.0061], ["Ga", 0.1801, 0.3381, 0.0014], ["Ga", 0.3361, 0.6676, 0.0025], ["Ga", 0.341, 0.1651, 0.9997], ["Ga", 0.5153, 0.4994, 0.9995], ["Ga", 0.6652, 0.828, 0.9991], ["Ga", 0.4994, 0.9945, 0.0008], ["Ga", 0.6702, 0.3252, 1.0], ["Ga", 0.8343, 0.6608, 0.9967], ["Ga", 0.8348, 0.1624, 0.9996], ["N", 0.1643, 0.6615, 0.0147], ["N", 0.3326, 0.9988, 0.0148], ["N", 0.1707, 0.1665, 0.0118], ["N", 0.3456, 0.5008, 0.0129], ["N", 0.5049, 0.832, 0.0143], ["N", 0.5073, 0.3333, 0.0138], ["N", 0.6735, 0.6663, 0.0125], ["N", 0.8341, 0.996, 0.0124], ["N", 0.6695, 0.1588, 0.0146], ["N", 0.8369, 0.4972, 0.0121], ["N", 0.9979, 0.8281, 0.0123], ["N", 0.0085, 0.3321, 0.0119], ["Ga", 0.1657, 0.6655, 0.054], ["Ga", 0.3338, 0.0002, 0.0539], ["Ga", 0.169, 0.1679, 0.054], ["Ga", 0.336, 0.5009, 0.0536], ["Ga", 0.5012, 0.8342, 0.0538], ["Ga", 0.5016, 0.3339, 0.0534], ["Ga", 0.6677, 0.6665, 0.0528], ["Ga", 0.8312, 0.9995, 0.0536], ["Ga", 0.6663, 0.1655, 0.0537], ["Ga", 0.8335, 0.4996, 0.0526], ["Ga", 0.9992, 0.8302, 0.0537], ["Ga", 0.0007, 0.3336, 0.053], ["N", 0.0, 0.5, 0.0665], ["N", 0.1667, 0.8333, 0.0665], ["N", 0.0, 0.0, 0.0665], ["N", 0.1667, 0.3333, 0.0665], ["N", 0.3333, 0.6667, 0.0665], ["N", 0.3333, 0.1667, 0.0665], ["N", 0.5, 0.5, 0.0665], ["N", 0.6667, 0.8333, 0.0665], ["N", 0.5, 0.0, 0.0665], ["N", 0.6667, 0.3333, 0.0665], ["N", 0.8333, 0.6667, 0.0665], ["N", 0.8333, 0.1667, 0.0665], ["Ga", 0.0, 0.5, 0.1066], ["Ga", 0.1667, 0.8333, 0.1066], ["Ga", 0.0, 0.0, 0.1066], ["Ga", 0.1667, 0.3333, 0.1066], ["Ga", 0.3333, 0.6667, 0.1066], ["Ga", 0.3333, 0.1667, 0.1066], ["Ga", 0.5, 0.5, 0.1066], ["Ga", 0.6667, 0.8333, 0.1066], ["Ga", 0.5, 0.0, 0.1066], ["Ga", 0.6667, 0.3333, 0.1066], ["Ga", 0.8333, 0.6667, 0.1066], ["Ga", 0.8333, 0.1667, 0.1066], ["N", 0.1667, 0.6667, 0.1198], ["N", 0.3333, 1.0, 0.1198], ["N", 0.1667, 0.1667, 0.1198], ["N", 0.3333, 0.5, 0.1198], ["N", 0.5, 0.8333, 0.1198], ["N", 0.5, 0.3333, 0.1198], ["N", 0.6667, 0.6667, 0.1198], ["N", 0.8333, 1.0, 0.1198], ["N", 0.6667, 0.1667, 0.1198], ["N", 0.8333, 0.5, 0.1198], ["N", 0.0, 0.8333, 0.1198], ["N", 1.0, 0.3333, 0.1198], ["Ga", 0.1667, 0.6667, 0.16], ["Ga", 0.3333, 1.0, 0.16], ["Ga", 0.1667, 0.1667, 0.16], ["Ga", 0.3333, 0.5, 0.16], ["Ga", 0.5, 0.8333, 0.16], ["Ga", 0.5, 0.3333, 0.16], ["Ga", 0.6667, 0.6667, 0.16], ["Ga", 0.8333, 1.0, 0.16], ["Ga", 0.6667, 0.1667, 0.16], ["Ga", 0.8333, 0.5, 0.16], ["Ga", 0.0, 0.8333, 0.16], ["Ga", 1.0, 0.3333, 0.16], ["N", 0.0, 0.5, 0.1731], ["N", 0.1667, 0.8333, 0.1731], ["N", 0.0, 0.0, 0.1731], ["N", 0.1667, 0.3333, 0.1731], ["N", 0.3333, 0.6667, 0.1731], ["N", 0.3333, 0.1667, 0.1731], ["N", 0.5, 0.5, 0.1731], ["N", 0.6667, 0.8333, 0.1731], ["N", 0.5, 0.0, 0.1731], ["N", 0.6667, 0.3333, 0.1731], ["N", 0.8333, 0.6667, 0.1731], ["N", 0.8333, 0.1667, 0.1731], ["Ga", 0.0, 0.5, 0.2133], ["Ga", 0.1667, 0.8333, 0.2133], ["Ga", 0.0, 0.0, 0.2133], ["Ga", 0.1667, 0.3333, 0.2133], ["Ga", 0.3333, 0.6667, 0.2133], ["Ga", 0.3333, 0.1667, 0.2133], ["Ga", 0.5, 0.5, 0.2133], ["Ga", 0.6667, 0.8333, 0.2133], ["Ga", 0.5, 0.0, 0.2133], ["Ga", 0.6667, 0.3333, 0.2133], ["Ga", 0.8333, 0.6667, 0.2133], ["Ga", 0.8333, 0.1667, 0.2133], ["N", 0.1667, 0.6667, 0.2264], ["N", 0.3333, 1.0, 0.2264], ["N", 0.1667, 0.1667, 0.2264], ["N", 0.3333, 0.5, 0.2264], ["N", 0.5, 0.8333, 0.2264], ["N", 0.5, 0.3333, 0.2264], ["N", 0.6667, 0.6667, 0.2264], ["N", 0.8333, 1.0, 0.2264], ["N", 0.6667, 0.1667, 0.2264], ["N", 0.8333, 0.5, 0.2264], ["N", 0.0, 0.8333, 0.2264], ["N", 1.0, 0.3333, 0.2264], ["H", 0.3333, 1.0, 0.2474], ["H", 0.1667, 0.1667, 0.2474], ["H", 0.3333, 0.5, 0.2474], ["H", 0.5, 0.8333, 0.2474], ["H", 0.6667, 0.6667, 0.2474], ["H", 0.6667, 0.1667, 0.2474], ["H", 0.8333, 0.5, 0.2474], ["H", 0.0, 0.8333, 0.2474], ["H", 1.0, 0.3333, 0.2474], ["O", 0.349, 0.5219, 0.8371], ["O", 0.3316, 0.5643, 0.7426], ["N", 0.2241, 0.7444, 0.7428], ["O", 0.8438, 0.1709, 0.9619], ["O", 0.1924, 0.3906, 0.6167], ["O", 0.458, 0.6201, 0.9286], ["N", 0.0255, 0.5942, 0.9046], ["N", 0.3168, 0.6756, 0.9651], ["N", 0.4784, 0.0802, 0.8297], ["N", 0.8287, 0.9971, 0.6608], ["O", 0.6718, 0.3629, 0.6111], ["Si", 0.2751, 0.1811, 0.648], ["Si", 0.9573, 0.1251, 0.7461], ["N", 0.7402, 0.5011, 0.7719], ["O", 0.5201, 0.2379, 0.7188], ["Si", 0.7716, 0.2146, 0.6735], ["O", 0.3488, 0.9032, 0.7885], ["Si", 0.473, 0.9417, 0.81], ["O", 0.4365, 0.7963, 0.8254], ["Si", 0.9999, 0.3272, 0.7901], ["N", 0.8682, 0.3346, 0.9156], ["N", 0.5851, 0.2653, 0.8723], ["O", 0.9548, 0.5157, 0.655], ["Si", 0.808, 0.2839, 0.949], ["Si", 0.7052, 0.5744, 0.9359], ["Si", 0.311, 0.8231, 0.9532], ["O", 0.5556, 0.4865, 0.9582], ["Si", 0.8508, 0.6756, 0.7758], ["Si", 0.6606, 0.2302, 0.7173], ["Si", 0.4108, 0.6792, 0.8493], ["O", 0.7264, 0.4954, 0.6591], ["N", 0.0194, 0.9609, 0.8178], ["Si", 0.4018, 0.3426, 0.945], ["Si", 0.4399, 0.5213, 0.7546], ["O", 0.1683, 0.8136, 0.9647], ["O", 0.8292, 0.4795, 0.8638], ["O", 0.5905, 0.661, 0.7531], ["Si", 0.2823, 0.9203, 0.6343], ["N", 0.7101, 0.4557, 0.9138], ["N", 0.9463, 0.2671, 0.6636], ["Si", 0.3434, 0.9015, 0.7552], ["Al", 0.5379, 0.2047, 0.6265], ["O", 0.2713, 0.7797, 0.6475], ["O", 0.9328, 0.4722, 0.7458], ["N", 0.6679, 0.1663, 0.644], ["O", 0.1199, 0.5236, 0.7126], ["O", 0.4639, 0.2172, 0.7815], ["Si", 0.2849, 0.4224, 0.81], ["O", 0.6194, 0.5359, 0.8653], ["Si", 0.5004, 0.8385, 0.8877], ["N", 0.9806, 0.177, 0.7116], ["Si", 0.0238, 0.4707, 0.9275], ["O", 0.3309, 0.5801, 0.6524], ["Si", 0.932, 0.7735, 0.7162], ["Si", 0.9793, 0.8212, 0.6252], ["Si", 0.5041, 0.2204, 0.8121], ["N", 0.8414, 0.656, 0.6153], ["N", 0.7995, 0.3523, 0.6964], ["Al", 0.4195, 0.2211, 0.7471], ["O", 0.6898, 0.9566, 0.6118], ["N", 0.4229, 0.3389, 0.9119], ["Al", 0.5261, 0.9219, 0.7067], ["O", 0.2941, 0.0243, 0.7481], ["Si", 0.3122, 0.5517, 0.9442], ["Si", 0.2729, 0.6457, 0.7237], ["Si", 0.546, 0.3, 0.9049], ["N", 0.5621, 0.7457, 0.8686], ["N", 0.9341, 0.9381, 0.6115], ["Si", 0.5888, 0.1248, 0.8585], ["Si", 0.8574, 0.5117, 0.6804], ["Al", 0.6964, 0.8212, 0.7359], ["N", 0.5064, 0.9496, 0.7436], ["O", 0.2891, 0.3989, 0.9583], ["O", 0.3436, 0.3483, 0.6567], ["O", 0.7364, 0.1482, 0.8449], ["N", 0.3779, 0.1962, 0.9621], ["Si", 0.8558, 0.0181, 0.6259], ["Si", 0.2062, 0.6621, 0.9013], ["Si", 0.3696, 0.7334, 0.6639], ["Si", 0.5873, 0.9946, 0.6341], ["N", 0.0646, 0.0814, 0.765], ["O", 0.5276, 0.9874, 0.8768], ["Al", 0.0425, 0.637, 0.7328], ["Si", 0.4967, 0.1429, 0.952], ["N", 0.1882, 0.5142, 0.9202], ["Si", 0.1122, 0.971, 0.6762], ["Si", 0.7766, 0.0739, 0.8194], ["O", 0.293, 0.8049, 0.9199], ["Al", 0.6255, 0.5223, 0.7988], ["N", 0.5025, 0.5321, 0.617], ["O", 0.7585, 0.9248, 0.8278], ["O", 0.8825, 0.3763, 0.7954], ["N", 0.1417, 0.8609, 0.6127], ["Si", 0.8055, 0.3893, 0.7674], ["Si", 0.6822, 0.695, 0.8775], ["Si", 0.8569, 0.8509, 0.8276], ["Si", 0.6638, 0.0524, 0.7608], ["O", 0.7879, 0.7652, 0.7165], ["Si", 0.6785, 0.8494, 0.6713], ["O", 0.2216, 0.2539, 0.8101], ["Si", 0.8542, 0.4696, 0.897], ["N", 0.9463, 0.1749, 0.808], ["N", 0.6543, 0.1001, 0.6973], ["Si", 0.9785, 0.1439, 0.6779], ["N", 0.7802, 0.9988, 0.7511], ["N", 0.9791, 0.7672, 0.7528], ["N", 0.6629, 0.273, 0.9628], ["N", 0.0726, 0.9348, 0.7097], ["N", 0.5396, 0.8621, 0.6565], ["N", 0.7108, 0.2277, 0.7515], ["O", 0.9948, 0.8339, 0.6585], ["O", 0.965, 0.4474, 0.9604], ["N", 0.3659, 0.1973, 0.6178], ["Si", 0.0618, 0.1071, 0.8014], ["Al", 0.8409, 0.4906, 0.6274], ["Si", 0.6104, 0.7616, 0.9319], ["O", 0.9542, 0.44, 0.6087], ["O", 0.436, 0.4947, 0.7902], ["N", 0.1103, 0.1183, 0.6638], ["O", 0.6385, 0.8497, 0.7035], ["N", 0.0026, 0.2887, 0.7571], ["N", 0.3265, 0.7124, 0.8758], ["N", 0.3687, 0.7491, 0.6978], ["N", 0.4544, 0.9792, 0.9629], ["N", 0.6386, 0.0293, 0.7958], ["Al", 0.9901, 0.3546, 0.7235], ["O", 0.6683, 0.8108, 0.9622], ["Al", 0.0132, 0.3488, 0.6306], ["O", 0.5851, 0.8772, 0.9164], ["N", 0.7803, 0.7065, 0.8037], ["Al", 0.6682, 0.5922, 0.6379], ["N", 0.4518, 0.9965, 0.616], ["O", 0.1606, 0.448, 0.7993], ["Si", 0.6641, 0.4234, 0.8558], ["O", 0.6728, 0.7125, 0.6603], ["N", 0.5988, 0.3833, 0.8232], ["O", 0.5187, 0.1536, 0.9192], ["O", 0.923, 0.177, 0.611], ["Al", 0.1108, 0.9661, 0.7475], ["O", 0.4044, 0.3706, 0.7441], ["N", 0.2766, 0.0283, 0.6604], ["O", 0.8251, 0.7829, 0.8591], ["N", 0.94, 0.6404, 0.703], ["N", 0.706, 0.7026, 0.9137], ["Si", 0.351, 0.4657, 0.6353], ["O", 0.825, 0.6435, 0.9592]]}, "structure_after_r2scan": {"lattice_angstrom": [[9.567, 5.524, 0.0], [-9.567, 5.524, 0.0], [0.0, 0.0, 48.711]], "sites_fractional": [["Ga", 0.995, 0.4967, 0.5734], ["Ga", 0.1611, 0.8401, 0.5754], ["Ga", 0.9933, 0.9952, 0.5755], ["Ga", 0.1666, 0.3368, 0.5775], ["Ga", 0.3308, 0.6661, 0.57], ["Ga", 0.3324, 0.173, 0.5798], ["Ga", 0.5011, 0.5043, 0.5794], ["Ga", 0.6683, 0.8444, 0.5755], ["Ga", 0.4867, 0.0004, 0.5766], ["Ga", 0.666, 0.3395, 0.5736], ["Ga", 0.8307, 0.668, 0.5763], ["Ga", 0.8391, 0.1702, 0.5753], ["N", 0.1643, 0.669, 0.5634], ["N", 0.3287, 0.006, 0.5622], ["N", 0.1638, 0.1683, 0.5651], ["N", 0.3331, 0.5002, 0.5631], ["N", 0.4968, 0.8367, 0.5636], ["N", 0.4972, 0.3382, 0.5629], ["N", 0.6645, 0.6733, 0.5641], ["N", 0.8317, 0.0037, 0.5611], ["N", 0.6654, 0.166, 0.5645], ["N", 0.8326, 0.5037, 0.5612], ["N", 0.9941, 0.8315, 0.561], ["N", 0.0041, 0.3349, 0.5616], ["Ga", 0.1651, 0.6675, 0.5222], ["Ga", 0.3327, 0.0019, 0.5228], ["Ga", 0.167, 0.1667, 0.524], ["Ga", 0.3337, 0.4978, 0.5225], ["Ga", 0.5015, 0.8355, 0.5222], ["Ga", 0.4983, 0.3335, 0.5233], ["Ga", 0.6664, 0.667, 0.5235], ["Ga", 0.8338, 0.0005, 0.522], ["Ga", 0.6669, 0.1665, 0.5233], ["Ga", 0.8328, 0.5011, 0.5219], ["Ga", 0.9987, 0.8328, 0.5221], ["Ga", 0.0011, 0.3328, 0.5221], ["N", 0.0, 0.5, 0.5095], ["N", 0.1667, 0.8333, 0.5095], ["N", 0.0, 0.0, 0.5095], ["N", 0.1667, 0.3333, 0.5095], ["N", 0.3333, 0.6667, 0.5095], ["N", 0.3333, 0.1667, 0.5095], ["N", 0.5, 0.5, 0.5095], ["N", 0.6667, 0.8333, 0.5095], ["N", 0.5, 0.0, 0.5095], ["N", 0.6667, 0.3333, 0.5095], ["N", 0.8333, 0.6667, 0.5095], ["N", 0.8333, 0.1667, 0.5095], ["Ga", 0.0, 0.5, 0.4694], ["Ga", 0.1667, 0.8333, 0.4694], ["Ga", 0.0, 0.0, 0.4694], ["Ga", 0.1667, 0.3333, 0.4694], ["Ga", 0.3333, 0.6667, 0.4694], ["Ga", 0.3333, 0.1667, 0.4694], ["Ga", 0.5, 0.5, 0.4694], ["Ga", 0.6667, 0.8333, 0.4694], ["Ga", 0.5, 0.0, 0.4694], ["Ga", 0.6667, 0.3333, 0.4694], ["Ga", 0.8333, 0.6667, 0.4694], ["Ga", 0.8333, 0.1667, 0.4694], ["N", 0.1667, 0.6667, 0.4562], ["N", 0.3333, 1.0, 0.4562], ["N", 0.1667, 0.1667, 0.4562], ["N", 0.3333, 0.5, 0.4562], ["N", 0.5, 0.8333, 0.4562], ["N", 0.5, 0.3333, 0.4562], ["N", 0.6667, 0.6667, 0.4562], ["N", 0.8333, 1.0, 0.4562], ["N", 0.6667, 0.1667, 0.4562], ["N", 0.8333, 0.5, 0.4562], ["N", 0.0, 0.8333, 0.4562], ["N", 1.0, 0.3333, 0.4562], ["Ga", 0.1667, 0.6667, 0.416], ["Ga", 0.3333, 1.0, 0.416], ["Ga", 0.1667, 0.1667, 0.416], ["Ga", 0.3333, 0.5, 0.416], ["Ga", 0.5, 0.8333, 0.416], ["Ga", 0.5, 0.3333, 0.416], ["Ga", 0.6667, 0.6667, 0.416], ["Ga", 0.8333, 1.0, 0.416], ["Ga", 0.6667, 0.1667, 0.416], ["Ga", 0.8333, 0.5, 0.416], ["Ga", 0.0, 0.8333, 0.416], ["Ga", 1.0, 0.3333, 0.416], ["N", 0.0, 0.5, 0.4029], ["N", 0.1667, 0.8333, 0.4029], ["N", 0.0, 0.0, 0.4029], ["N", 0.1667, 0.3333, 0.4029], ["N", 0.3333, 0.6667, 0.4029], ["N", 0.3333, 0.1667, 0.4029], ["N", 0.5, 0.5, 0.4029], ["N", 0.6667, 0.8333, 0.4029], ["N", 0.5, 0.0, 0.4029], ["N", 0.6667, 0.3333, 0.4029], ["N", 0.8333, 0.6667, 0.4029], ["N", 0.8333, 0.1667, 0.4029], ["Ga", 0.0, 0.5, 0.3627], ["Ga", 0.1667, 0.8333, 0.3627], ["Ga", 0.0, 0.0, 0.3627], ["Ga", 0.1667, 0.3333, 0.3627], ["Ga", 0.3333, 0.6667, 0.3627], ["Ga", 0.3333, 0.1667, 0.3627], ["Ga", 0.5, 0.5, 0.3627], ["Ga", 0.6667, 0.8333, 0.3627], ["Ga", 0.5, 0.0, 0.3627], ["Ga", 0.6667, 0.3333, 0.3627], ["Ga", 0.8333, 0.6667, 0.3627], ["Ga", 0.8333, 0.1667, 0.3627], ["N", 0.1667, 0.6667, 0.3496], ["N", 0.3333, 1.0, 0.3496], ["N", 0.1667, 0.1667, 0.3496], ["N", 0.3333, 0.5, 0.3496], ["N", 0.5, 0.8333, 0.3496], ["N", 0.5, 0.3333, 0.3496], ["N", 0.6667, 0.6667, 0.3496], ["N", 0.8333, 1.0, 0.3496], ["N", 0.6667, 0.1667, 0.3496], ["N", 0.8333, 0.5, 0.3496], ["N", 0.0, 0.8333, 0.3496], ["N", 1.0, 0.3333, 0.3496], ["H", 0.3333, 1.0, 0.3286], ["H", 0.1667, 0.1667, 0.3286], ["H", 0.3333, 0.5, 0.3286], ["H", 0.5, 0.8333, 0.3286], ["H", 0.6667, 0.6667, 0.3286], ["H", 0.6667, 0.1667, 0.3286], ["H", 0.8333, 0.5, 0.3286], ["H", 0.0, 0.8333, 0.3286], ["H", 1.0, 0.3333, 0.3286], ["Ga", 0.002, 0.4986, 0.9989], ["Ga", 0.1665, 0.8318, 0.002], ["Ga", 0.9996, 0.9974, 0.0056], ["Ga", 0.1795, 0.3395, 0.9997], ["Ga", 0.3335, 0.6675, 0.0021], ["Ga", 0.3381, 0.1646, 0.0], ["Ga", 0.513, 0.4996, 0.999], ["Ga", 0.6625, 0.8274, 0.9988], ["Ga", 0.4969, 0.9942, 0.0002], ["Ga", 0.6663, 0.3244, 0.9997], ["Ga", 0.8313, 0.6601, 0.9964], ["Ga", 0.8324, 0.163, 0.9994], ["N", 0.1618, 0.6612, 0.0149], ["N", 0.3311, 0.9991, 0.0151], ["N", 0.1683, 0.1674, 0.012], ["N", 0.344, 0.5014, 0.0129], ["N", 0.5026, 0.832, 0.0141], ["N", 0.5052, 0.3338, 0.014], ["N", 0.6716, 0.6664, 0.0126], ["N", 0.8318, 0.9961, 0.0123], ["N", 0.667, 0.1584, 0.0145], ["N", 0.8345, 0.4965, 0.0119], ["N", 0.995, 0.8281, 0.0125], ["N", 0.0074, 0.3324, 0.0116], ["Ga", 0.1653, 0.6652, 0.0539], ["Ga", 0.3338, 0.0003, 0.0539], ["Ga", 0.1688, 0.1685, 0.0536], ["Ga", 0.3358, 0.5007, 0.0532], ["Ga", 0.5008, 0.8342, 0.0535], ["Ga", 0.5017, 0.3342, 0.0533], ["Ga", 0.6673, 0.6663, 0.0526], ["Ga", 0.8308, 0.9995, 0.0534], ["Ga", 0.6659, 0.1654, 0.0535], ["Ga", 0.8334, 0.4995, 0.0523], ["Ga", 0.9987, 0.8302, 0.0535], ["Ga", 0.0011, 0.3339, 0.0525], ["N", 0.0, 0.5, 0.0665], ["N", 0.1667, 0.8333, 0.0665], ["N", 0.0, 0.0, 0.0665], ["N", 0.1667, 0.3333, 0.0665], ["N", 0.3333, 0.6667, 0.0665], ["N", 0.3333, 0.1667, 0.0665], ["N", 0.5, 0.5, 0.0665], ["N", 0.6667, 0.8333, 0.0665], ["N", 0.5, 0.0, 0.0665], ["N", 0.6667, 0.3333, 0.0665], ["N", 0.8333, 0.6667, 0.0665], ["N", 0.8333, 0.1667, 0.0665], ["Ga", 0.0, 0.5, 0.1066], ["Ga", 0.1667, 0.8333, 0.1066], ["Ga", 0.0, 0.0, 0.1066], ["Ga", 0.1667, 0.3333, 0.1066], ["Ga", 0.3333, 0.6667, 0.1066], ["Ga", 0.3333, 0.1667, 0.1066], ["Ga", 0.5, 0.5, 0.1066], ["Ga", 0.6667, 0.8333, 0.1066], ["Ga", 0.5, 0.0, 0.1066], ["Ga", 0.6667, 0.3333, 0.1066], ["Ga", 0.8333, 0.6667, 0.1066], ["Ga", 0.8333, 0.1667, 0.1066], ["N", 0.1667, 0.6667, 0.1198], ["N", 0.3333, 1.0, 0.1198], ["N", 0.1667, 0.1667, 0.1198], ["N", 0.3333, 0.5, 0.1198], ["N", 0.5, 0.8333, 0.1198], ["N", 0.5, 0.3333, 0.1198], ["N", 0.6667, 0.6667, 0.1198], ["N", 0.8333, 1.0, 0.1198], ["N", 0.6667, 0.1667, 0.1198], ["N", 0.8333, 0.5, 0.1198], ["N", 0.0, 0.8333, 0.1198], ["N", 1.0, 0.3333, 0.1198], ["Ga", 0.1667, 0.6667, 0.16], ["Ga", 0.3333, 1.0, 0.16], ["Ga", 0.1667, 0.1667, 0.16], ["Ga", 0.3333, 0.5, 0.16], ["Ga", 0.5, 0.8333, 0.16], ["Ga", 0.5, 0.3333, 0.16], ["Ga", 0.6667, 0.6667, 0.16], ["Ga", 0.8333, 1.0, 0.16], ["Ga", 0.6667, 0.1667, 0.16], ["Ga", 0.8333, 0.5, 0.16], ["Ga", 0.0, 0.8333, 0.16], ["Ga", 1.0, 0.3333, 0.16], ["N", 0.0, 0.5, 0.1731], ["N", 0.1667, 0.8333, 0.1731], ["N", 0.0, 0.0, 0.1731], ["N", 0.1667, 0.3333, 0.1731], ["N", 0.3333, 0.6667, 0.1731], ["N", 0.3333, 0.1667, 0.1731], ["N", 0.5, 0.5, 0.1731], ["N", 0.6667, 0.8333, 0.1731], ["N", 0.5, 0.0, 0.1731], ["N", 0.6667, 0.3333, 0.1731], ["N", 0.8333, 0.6667, 0.1731], ["N", 0.8333, 0.1667, 0.1731], ["Ga", 0.0, 0.5, 0.2133], ["Ga", 0.1667, 0.8333, 0.2133], ["Ga", 0.0, 0.0, 0.2133], ["Ga", 0.1667, 0.3333, 0.2133], ["Ga", 0.3333, 0.6667, 0.2133], ["Ga", 0.3333, 0.1667, 0.2133], ["Ga", 0.5, 0.5, 0.2133], ["Ga", 0.6667, 0.8333, 0.2133], ["Ga", 0.5, 0.0, 0.2133], ["Ga", 0.6667, 0.3333, 0.2133], ["Ga", 0.8333, 0.6667, 0.2133], ["Ga", 0.8333, 0.1667, 0.2133], ["N", 0.1667, 0.6667, 0.2264], ["N", 0.3333, 1.0, 0.2264], ["N", 0.1667, 0.1667, 0.2264], ["N", 0.3333, 0.5, 0.2264], ["N", 0.5, 0.8333, 0.2264], ["N", 0.5, 0.3333, 0.2264], ["N", 0.6667, 0.6667, 0.2264], ["N", 0.8333, 1.0, 0.2264], ["N", 0.6667, 0.1667, 0.2264], ["N", 0.8333, 0.5, 0.2264], ["N", 0.0, 0.8333, 0.2264], ["N", 1.0, 0.3333, 0.2264], ["H", 0.3333, 1.0, 0.2474], ["H", 0.1667, 0.1667, 0.2474], ["H", 0.3333, 0.5, 0.2474], ["H", 0.5, 0.8333, 0.2474], ["H", 0.6667, 0.6667, 0.2474], ["H", 0.6667, 0.1667, 0.2474], ["H", 0.8333, 0.5, 0.2474], ["H", 0.0, 0.8333, 0.2474], ["H", 1.0, 0.3333, 0.2474], ["O", 0.3381, 0.5205, 0.8364], ["O", 0.326, 0.5661, 0.7414], ["N", 0.2123, 0.7401, 0.7429], ["O", 0.8361, 0.169, 0.9619], ["O", 0.1892, 0.3893, 0.6168], ["O", 0.4467, 0.6151, 0.9294], ["N", 0.0118, 0.5899, 0.904], ["N", 0.3038, 0.6721, 0.9651], ["N", 0.4632, 0.0774, 0.8296], ["N", 0.8214, 0.9924, 0.6611], ["O", 0.6686, 0.359, 0.6113], ["Si", 0.2701, 0.1776, 0.6481], ["Si", 0.9458, 0.1222, 0.7462], ["N", 0.7287, 0.499, 0.7718], ["O", 0.5115, 0.2366, 0.718], ["Si", 0.7653, 0.208, 0.674], ["O", 0.3343, 0.8993, 0.7886], ["Si", 0.4596, 0.9399, 0.8099], ["O", 0.4238, 0.7955, 0.8257], ["Si", 0.9863, 0.324, 0.79], ["N", 0.8545, 0.3317, 0.9155], ["N", 0.5696, 0.2627, 0.8721], ["O", 0.9493, 0.5103, 0.6557], ["Si", 0.7977, 0.2797, 0.9486], ["Si", 0.6955, 0.5738, 0.9354], ["Si", 0.2996, 0.8204, 0.953], ["O", 0.5441, 0.4834, 0.9588], ["Si", 0.8394, 0.6735, 0.7757], ["Si", 0.6502, 0.225, 0.7174], ["Si", 0.3985, 0.6768, 0.8489], ["O", 0.7207, 0.4885, 0.6589], ["N", 0.0088, 0.9611, 0.8185], ["Si", 0.3909, 0.3402, 0.9453], ["Si", 0.4309, 0.5192, 0.7536], ["O", 0.1599, 0.814, 0.9654], ["O", 0.8141, 0.4746, 0.8636], ["O", 0.5843, 0.6563, 0.7523], ["Si", 0.278, 0.9173, 0.6341], ["N", 0.6968, 0.4524, 0.9139], ["N", 0.9397, 0.2608, 0.6635], ["Si", 0.3314, 0.8977, 0.7553], ["Al", 0.5344, 0.201, 0.6271], ["O", 0.2663, 0.7742, 0.6458], ["O", 0.9199, 0.4678, 0.7457], ["N", 0.663, 0.1608, 0.6441], ["O", 0.1085, 0.5207, 0.7125], ["O", 0.4506, 0.2158, 0.7811], ["Si", 0.272, 0.4207, 0.8093], ["O", 0.6067, 0.5328, 0.8659], ["Si", 0.4893, 0.8375, 0.887], ["N", 0.9717, 0.1745, 0.7118], ["Si", 0.0112, 0.4675, 0.9268], ["O", 0.3247, 0.5748, 0.6532], ["Si", 0.9255, 0.7735, 0.7161], ["Si", 0.9755, 0.8197, 0.6254], ["Si", 0.488, 0.2174, 0.8118], ["N", 0.838, 0.6538, 0.6157], ["N", 0.7951, 0.3464, 0.6968], ["Al", 0.4099, 0.219, 0.7465], ["O", 0.6867, 0.9547, 0.6116], ["N", 0.4083, 0.3357, 0.9124], ["Al", 0.5143, 0.9178, 0.7073], ["O", 0.2851, 0.0216, 0.748], ["Si", 0.299, 0.5486, 0.9439], ["Si", 0.2617, 0.6442, 0.7232], ["Si", 0.5314, 0.2983, 0.9045], ["N", 0.5497, 0.743, 0.8686], ["N", 0.9296, 0.9365, 0.6118], ["Si", 0.5741, 0.1219, 0.8581], ["Si", 0.8509, 0.5061, 0.6811], ["Al", 0.6872, 0.8194, 0.7357], ["N", 0.4941, 0.9437, 0.744], ["O", 0.2745, 0.3948, 0.959], ["O", 0.3391, 0.345, 0.6566], ["O", 0.7211, 0.1428, 0.845], ["N", 0.3686, 0.1941, 0.9626], ["Si", 0.8513, 0.0167, 0.6265], ["Si", 0.1934, 0.6612, 0.9008], ["Si", 0.3628, 0.7301, 0.6637], ["Si", 0.5825, 0.9901, 0.6341], ["N", 0.0528, 0.0779, 0.765], ["O", 0.514, 0.9873, 0.8775], ["Al", 0.0307, 0.6325, 0.733], ["Si", 0.4865, 0.1404, 0.9518], ["N", 0.1764, 0.5129, 0.92], ["Si", 0.1091, 0.968, 0.6765], ["Si", 0.7633, 0.0703, 0.8193], ["O", 0.2766, 0.8013, 0.9201], ["Al", 0.6135, 0.5204, 0.7983], ["N", 0.4992, 0.5324, 0.6173], ["O", 0.7462, 0.9217, 0.8279], ["O", 0.8695, 0.3737, 0.7952], ["N", 0.1376, 0.8605, 0.6125], ["Si", 0.7923, 0.3857, 0.7673], ["Si", 0.671, 0.6934, 0.877], ["Si", 0.8454, 0.849, 0.8274], ["Si", 0.6518, 0.0486, 0.7609], ["O", 0.7881, 0.7785, 0.7155], ["Si", 0.6706, 0.8436, 0.6716], ["O", 0.209, 0.2525, 0.8098], ["Si", 0.8397, 0.4661, 0.8966], ["N", 0.9329, 0.1718, 0.808], ["N", 0.642, 0.0944, 0.6972], ["Si", 0.9739, 0.1408, 0.6784], ["N", 0.7682, 0.9962, 0.7509], ["N", 0.9683, 0.7649, 0.7526], ["N", 0.6532, 0.2685, 0.9629], ["N", 0.0699, 0.9321, 0.7096], ["N", 0.5331, 0.8538, 0.6553], ["N", 0.6963, 0.2231, 0.7516], ["O", 0.9928, 0.8317, 0.6584], ["O", 0.956, 0.4443, 0.9602], ["N", 0.3624, 0.1949, 0.6179], ["Si", 0.049, 0.1047, 0.8012], ["Al", 0.8364, 0.4878, 0.6282], ["Si", 0.5982, 0.7587, 0.9316], ["O", 0.9513, 0.4394, 0.6091], ["O", 0.4233, 0.4933, 0.7893], ["N", 0.1066, 0.1156, 0.6641], ["O", 0.6219, 0.8407, 0.7033], ["N", 0.9897, 0.2851, 0.7571], ["N", 0.3149, 0.7098, 0.8758], ["N", 0.3554, 0.7497, 0.6972], ["N", 0.445, 0.9765, 0.9628], ["N", 0.6255, 0.0259, 0.7959], ["Al", 0.9781, 0.3521, 0.7237], ["O", 0.6554, 0.8072, 0.962], ["Al", 0.0079, 0.3473, 0.6313], ["O", 0.5684, 0.8718, 0.9164], ["N", 0.7694, 0.7047, 0.8036], ["Al", 0.6638, 0.589, 0.6385], ["N", 0.4479, 0.9947, 0.6159], ["O", 0.147, 0.4464, 0.7991], ["Si", 0.6491, 0.4203, 0.8554], ["O", 0.6688, 0.7072, 0.6612], ["N", 0.583, 0.3808, 0.823], ["O", 0.5059, 0.153, 0.9192], ["O", 0.9195, 0.1755, 0.6112], ["Al", 0.1021, 0.965, 0.7477], ["O", 0.3936, 0.3679, 0.7431], ["N", 0.2731, 0.0251, 0.6601], ["O", 0.8138, 0.7803, 0.859], ["N", 0.9272, 0.6365, 0.7032], ["N", 0.6943, 0.701, 0.9136], ["Si", 0.347, 0.4637, 0.6356], ["O", 0.813, 0.6408, 0.9593]]}, "definitions": "The barrier for holes is the channel's valence edge less the insulator's, and that for electrons is the insulator's conduction edge less the channel's. By our own rule, the glass's valence edge passes over one filled level for every 20 anions, which in oxides usually puts it 0.2 to 0.7 eV under the highest, and with nitrogen can put it further. Its conduction edge passes over up to as many empty levels that are spread over fewer than ten atoms.", "run_times": ["r²SCAN and HSE06 on the channel's crystal (4 atoms): 11 s on 16 vCPUs (Intel Xeon).", "melt, quench and vibrations of the glass with PET-MAD, 6 runs (126 atoms): 1,090 to 1,171 s each on 4 vCPUs (Intel Xeon).", "r²SCAN relaxation of the glass in the DFT code, 5 runs (126 atoms): 115 to 308 s each on 16 vCPUs (AMD EPYC, Intel Xeon).", "levels of the glass in the DFT code, once with HSE06 and twice with dielectric-dependent PBE0, 5 runs (126 atoms): 149 to 231 s each on 16 vCPUs (AMD EPYC).", "r²SCAN relaxation of the glass in the DFT code, with no result: 765 s on 16 vCPUs (Intel Xeon).", "melt and quench of the insulator on the channel with PET-MAD, 10 runs (314 atoms): 1,015 to 2,697 s each on 16 vCPUs (AMD EPYC, Intel Xeon).", "r²SCAN relaxation of the stack in the DFT code, 10 runs (404 atoms): 300 to 1,037 s each on 16 vCPUs (AMD EPYC, Intel Xeon)."]}